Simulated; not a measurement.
{"step": "Ru(dmbd)(CO)3* → Ru(CO)3* + dmbd*", "covered_by": "H*, 20 in the cell, or 11.8 a nm²", "abbreviations": {"dmbd": "2,3-dimethylbutadiene, C6H10"}, "face": "Ru(10-15)", "about": "Part of a network of reactions for the thermal atomic layer deposition of Ru on itself. The slab was cut from the crystal at rev-vdW-DF2's lattice (a = 2.711, c = 4.276 Å), and is 7.2 Å thick, with its lowest 50% of atoms held. It has narrow (0001) terraces, between steps of both close-packed sorts. In rev-vdW-DF2's tests of this slab with Cl, CO and an adatom, a finer k-mesh than the energies' moved an energy of adsorption by up to 0.01 eV (0.6%), a wider cell (where the site was the same) by 0.01 eV (0.6%), and more held layers by 0.13 eV (7.0%), where the percentages are of those energies' mean size.", "method": "Plane-wave PAW DFT in our DFT code. rev-vdW-DF2 made the structures and vibrations, from starts that learned potentials proposed, and r²SCAN+rVV10, optB88-vdW and RPBE are single points on those structures. optB88-vdW is close kin to rev-vdW-DF2, so their agreement shows little. RPBE has no dispersion, so it binds large fragments too weakly, to the slab and to each other. A star marks what is adsorbed. Energies are electronic, with no zero-point energy unless they say so. PET-MAD ran with D3 dispersion. The slab is Ru100, with its lowest 50 atoms held, in a cell of 1.69 nm² by 25 Å, with a dipole correction. Its k-mesh is 2×2 shifted for structures and 2×2 shifted for energies, which are extrapolated from a Gaussian smearing of 0.2 eV. Each energy had a search for lower electronic states. rev-vdW-DF2's also tested for a magnet, and the other methods have spin only where it found one. In a bond or a structure the slab's atoms are marked (s) and the layer's (l), and z is from the slab's highest atom under the layer alone. Atoms count as bonded within 1.22 times the sum of their covalent radii plus 0.1 Å, and hollows of different stacking aren't told apart. Wavenumbers are with the slab held still, so by the reduced mass the stretch of a bond to one of its atoms is too low, by up to about half where that atom is much the lighter. The layer is held still too, so the stretch of a heavy atom's bond to one of its light atoms can be several times too low. The layer's copies are spectators, and whatever the equation names is added to them. Every structure has that same count, which stay whole on the slab but are arranged anew, and its energy is taken against the layer alone, as its own search arranged it, which needn't be the lowest way. What is added can squeeze the spectators into the rest of a small cell, which can cost more than on a wide face at this coverage. Only a metal atom that is added, bare or in a complex, may bond to spectators, and not if one of its ligands is their like. Any other bond to one counts as another species, and so as another step. Whether such a layer would form, or last at a process's temperature, isn't tested here. Each reactant and product is at its lowest found, in a cell of its own with the whole layer. But Ru(dmbd)(CO)3* was sought by landing the free molecule, so a lower form may lie behind a barrier. A path may pass through such a form, and the values still count from the given one.", "the_layer_alone_in_rev-vdW-DF2": {"copies_by_their_bonds": {"H to 3 Ru": 10, "H to 2 Ru": 10}}, "search": "The learned potential PET-MAD began 64 scans, and refined the lowest. A further search put DFT's top on the clean face among the spectators. DFT tried only the lowest few paths, and a lower one may exist. Moves between sites, of the spectators too, are taken to be faster than the step.", "known_errors": ["Against 15 barriers of small molecules on Ru, Rh, Ir and NiAl, derived from measurements (three are those of functionals that match molecular beams, one of them RPBE), the mean absolute error was 0.41 eV (46% of the mean size) in rev-vdW-DF2, 0.50 (55%) in r²SCAN+rVV10, 0.35 (39%) in optB88-vdW and 0.16 (18%) in RPBE. On average rev-vdW-DF2 put the 7 from the gas 0.56 eV (77%) too low, the 5 splittings on the surface 0.29 eV (31%) too low and the 3 recombinations 0.28 eV (22%) too high. In rev-vdW-DF2, 29 differences between them of over 0.2 eV (0.87 on average) were 58% off, and 86% had the right sign. So rev-vdW-DF2 missed our pass mark (0.2 eV and 25%, with differences under 50% off and 85% right in sign). RPBE met it. Trends between faces are barely tested. No measured case had a halogen, a precursor or a large ligand, or was on Mo or a silicide.", "In all 26 whole reactions that were checked against tabulated enthalpies (of metal halides, carbonyls and RuO₄), all four methods put the way from the gaseous precursor to the film too far uphill, by a mean 1.6 to 1.9 eV a molecule (47% to 57% of the mean size). Their spread doesn't show this error, and how it's shared among the steps is unknown.", "That check is of clean faces. Among spectators only two values were checked, water's binding among O on Ru and CO's barrier to burning among O on Rh (with 0.44 of a layer, against the measured 0.5), and the mean absolute error was 0.18 eV (20% of the mean size) in rev-vdW-DF2, 0.33 (37%) in r²SCAN+rVV10, 0.18 (21%) in optB88-vdW and 0.27 (30%) in RPBE. These are too few for a pass.", "A lower arrangement may exist. A fragment that is no step's reactant has seldom had such a start.", "Of 161 random states and tops on covered faces, a search twice as long from another seed found one lower by over 0.1 eV for 29 (18%), by 1.12 eV at most, and only a higher one for 25. It found one for 1 of the 2 that had none.", "In 14 random cases with no spin in the narrower cells, VASP's r²SCAN+rVV10 gave the saddles' heights over their two ends within 0.008 eV of this program's on average (1.0% of their mean size), and 0.04 eV at worst."], "outcome": "The top is a saddle that was converged on DFT's forces, with a negative curvature along its mode. DFT relaxations from its two sides gave the structures before and after it. Those could stop at 0.05 eV/Å, so either may be a shelf and no true minimum. It's the highest point of a path of several stages, not all of which DFT followed. The reactants are still whole on both sides of this saddle, so it only changes how they're bound. A further search went on from there towards the products, and its top lies 0.00 eV lower in rev-vdW-DF2, though that is no converged saddle.", "top_above_the_reactants_eV": {"covered": {"rev-vdW-DF2": 0.71, "r²SCAN+rVV10": 0.73, "optB88-vdW": 0.73, "RPBE": 0.84, "range": "0.13 eV, 17% of their mean size (0.02 eV without RPBE)"}, "clean": {"rev-vdW-DF2": 0.56, "r²SCAN+rVV10": 0.55, "optB88-vdW": 0.58, "RPBE": 0.59}}, "top_above_the_free_molecule_eV": {"covered": {"rev-vdW-DF2": -2.1, "r²SCAN+rVV10": -2.73, "optB88-vdW": -1.73, "RPBE": 1.37, "range": "4.10 eV, 207% of their mean size (1.00 eV without RPBE)", "signs": "differ, but only by RPBE's"}, "clean": {"rev-vdW-DF2": -4.29, "r²SCAN+rVV10": -5.05, "optB88-vdW": -4.09, "RPBE": -1.3}}, "rise_of_the_top_from_the_clean_face_eV": {"rev-vdW-DF2": 2.19, "r²SCAN+rVV10": 2.32, "optB88-vdW": 2.35, "RPBE": 2.67, "range": "0.48 eV, 20% of their mean size (0.16 eV without RPBE)", "signs": "agree"}, "entrance": "PET-MAD pressed the molecule through the layer onto the slab and lifted it off in several ways, and DFT relaxed only the highest point of the lowest one or two, with the height of its centre held and springs that keep its bonds from stretching far, which can raise it. A point whose layer then moved by over 0.8 Å is passed over, so the easiest way in may be lower. It lay 3.4 Å from the slab, and at -0.41 eV against the free molecule in rev-vdW-DF2. So no clear barrier over the gas was seen, but the potential may hide one further in.", "rates": {"about": "By transition-state theory, at kT/h over the highest in free energy of the top and the two sides, with no tunnelling, diffusion or count of equivalent paths. Where two fragments meet, a constant is per site, and is to be multiplied by both coverages. The adsorbate's atoms vibrate harmonically on a rigid slab, with imaginary modes and those under 50 cm⁻¹ raised to that, which understates the entropy of what is loosely bound. They leave out the layer's own vibrations and the entropy of its arrangements. The products apart have no energy here, so no rise to them is counted.", "°C": [200, 300, 400], "forward": {"rev-vdW-DF2_zero_point_change_to_the_top_eV": -0.03, "rev-vdW-DF2_prefactor_over_the_top_at_300_°C_per_s": "4.2e+11", "log10_rate_constant_per_s": {"rev-vdW-DF2": [4.4, 5.6, 6.5], "r²SCAN+rVV10": [4.2, 5.5, 6.4], "optB88-vdW": [4.3, 5.5, 6.4], "RPBE": [3.0, 4.5, 5.5], "range": [1.4, 1.1, 1.0], "range_without_RPBE": [0.2, 0.1, 0.1]}}, "from_the_gas": {"about": "Of an ideal gas that is trapped at every collision, and then either leaves or takes this step, on 15 sites a nm². It assumes a free way to where the path begins, which may be a ready hole in the layer, so the real chance may be orders of magnitude lower.", "collisions_per_site_and_s_at_10_Pa": [4900.0, 4500.0, 4100.0], "log10_chance_per_collision_if_the_way_in_is_free": {"rev-vdW-DF2": [0.0, 0.0, 0.0], "r²SCAN+rVV10": [0.0, 0.0, 0.0], "optB88-vdW": [0.0, 0.0, 0.0], "RPBE": [-23.0, -20.5, -18.7], "range": [23.0, 20.5, 18.7], "range_without_RPBE": [0.0, 0.0, 0.0]}}}, "in_rev-vdW-DF2": {"apart": {"Ru(dmbd)(CO)3*": "Ru to 5 Ru; C to 2 Ru (×2); C to 1 Ru (×2); O to 1 Ru (×2)"}, "along_the_path": {"before": {"eV_against_the_top_on_the_structures_mesh": -0.28, "parting_Ru1–C2_Å": 2.2, "bonded": "Ru to 3 Ru; C to 2 Ru (×3); O to 1 Ru; O to 2 Ru"}, "top": {"eV_against_the_top_on_the_structures_mesh": 0.0, "parting_Ru1–C2_Å": 2.18, "bonded": "Ru to 5 Ru; C to 1 Ru; H to 1 Ru; C to 2 Ru (×3); O to 1 Ru; O to 2 Ru"}, "after": {"eV_against_the_top_on_the_structures_mesh": -0.01, "parting_Ru1–C2_Å": 2.18, "bonded": "Ru to 5 Ru; C to 2 Ru (×4); H to 1 Ru; O to 1 Ru; O to 2 Ru"}}, "at_the_top": {"bonds_to_the_slab_Å": {"Ru1–Ru(s)": [2.7, 2.81, 2.88, 2.95, 2.98], "C11–Ru(s)": [2.42], "H12–Ru(s)": [1.97], "C18–Ru(s)": [2.03, 2.4], "O19–Ru(s)": [2.22], "C20–Ru(s)": [2.0, 2.48], "C22–Ru(s)": [2.0, 2.01], "O23–Ru(s)": [2.21, 2.23]}, "own_bonds_Å": {"Ru1–C2": 2.18, "Ru1–C5": 2.25, "C2–C5": 1.43, "C5–C6": 1.5, "Ru1–C10": 2.36, "C5–C10": 1.42, "Ru1–C11": 2.5, "C10–C11": 1.46, "C11–H12": 1.14, "C10–C14": 1.49, "Ru1–C18": 2.08, "C18–O19": 1.23, "Ru1–C20": 2.12, "C20–O21": 1.19, "Ru1–C22": 2.15, "C22–O23": 1.32}, "bader_charge_e": -1.29, "bader_charges_e": {"Ru1": 0.6, "C2": -0.11, "C5": -0.06, "C6": 0.04, "C10": -0.05, "C11": -0.24, "C14": 0.02, "C18": 0.48, "O19": -1.09, "C20": 0.67, "O21": -1.09, "C22": 0.25, "O23": -1.05}, "work_function_eV": {"the_layer_alone": 5.53, "with_it": 4.81}, "wavenumbers_cm-1": "49i 73 89 103 118 132 145 153 173 191 207 220 247 254 284 319 320 328 335 342 368 372 388 399 414 424 452 467 492 504 512 547 571 594 733 834 892 951 977 983 984 1013 1018 1100 1145 1226 1234 1297 1332 1350 1364 1389 1414 1418 1447 1456 1469 1486 1738 2407 2907 2942 2956 2999 3004 3030 3058 3067 3115", "to_the_nearest_spectators_Å": ["H12–H(l) 2.03", "H15–H(l) 2.11", "H12–H(l) 2.29"], "structure_Å": "Ru1 0.00 0.00 1.06; C2 0.69 -1.06 2.83; H3 0.64 -2.13 2.64; H4 1.65 -0.73 3.24; C5 -0.48 -0.34 3.23; C6 -0.46 0.70 4.32; H7 -0.98 1.62 4.03; H8 -0.96 0.29 5.21; H9 0.57 0.95 4.59; C10 -1.69 -0.68 2.56; C11 -1.73 -1.74 1.55; H12 -2.74 -2.27 1.66; H13 -0.95 -2.51 1.65; C14 -2.98 -0.09 3.02; H15 -3.76 -0.15 2.24; H16 -3.34 -0.69 3.88; H17 -2.90 0.95 3.34; C18 -1.50 1.31 0.48; O19 -2.40 1.89 1.09; C20 1.42 1.44 1.71; O21 1.97 1.64 2.75; C22 1.25 -1.53 0.21; O23 1.68 -2.73 0.53; Ru(s) 0.44 -0.99 -1.54; Ru(s) -0.88 1.36 -1.45; Ru(s) -2.19 -0.94 -0.68; Ru(s) 2.45 0.05 -0.06; Ru(s) 1.15 2.41 -0.02; Ru(s) -3.46 -3.10 0.03; Ru(s) -3.52 1.53 -0.80; Ru(s) 1.66 -3.41 -1.57; Ru(s) 3.79 -2.28 -0.03; H(l) -4.65 -2.17 1.01; H(l) -5.48 0.47 1.18; H(l) -3.08 -4.48 1.15"}}, "notes": ["The two faces' tops are bound in unlike ways, so their difference includes a change of path.", "In RPBE the reactant lies above the free molecule at this structure, so barriers and rates from that state mean little there."], "doubts": ["Some of these results are doubtful; see the notes after them."], "notes_on_the_results": {"doubts": ["In rev-vdW-DF2 2 of 6 starts of Ru(dmbd)(CO)3* didn't stay as they were. The lowest of those became Ru(dmbd)(CO)2* + CO*, 0.41 eV above the given state, which may be short-lived.", "On PET-MAD 6 of 56 starts of Ru(dmbd)(CO)3* broke up, so it may split where it reaches the slab, as most of those starts put it in a ready hole in the layer. Its state is only the lowest that stayed whole.", "On PET-MAD 18 of 112 starts of Ru(dmbd)(CO)3* on the clean face broke up, so it may split as it lands. Its state is only the lowest that stayed whole."]}, "run_times": ["a search for a fragment's layers with the learned potential PET-MAD (140 atoms): 1,670 s on 16 vCPUs (AMD EPYC).", "anneals by molecular dynamics, and relaxations with a learned potential, and not DFT (120 atoms): 63 s on one shared H100.", "relaxations with a learned potential, and not DFT (120 atoms): 1 s on one shared H100.", "rev-vdW-DF2 relaxation of a slab in our DFT code, 4 runs (120 atoms): 158 to 213 s each on 16 vCPUs (AMD EPYC).", "rev-vdW-DF2 single point on a slab in our DFT code, with a search for lower electronic states, 4 runs (120 to 143 atoms): 68 to 927 s each on 16 vCPUs (AMD EPYC, Intel Xeon).", "a search for a fragment's poses with the learned potential PET-MAD (123 atoms): 3,363 s on 16 vCPUs (Intel Xeon).", "a search for a step's saddles with the learned potential PET-MAD, 4 runs (123 to 143 atoms): 1,375 to 5,309 s each on 16 vCPUs (AMD EPYC, Intel Xeon).", "a search for a fragment's poses among spectators with the learned potential PET-MAD (143 atoms): 2,084 s on 16 vCPUs (Intel Xeon).", "rev-vdW-DF2 search for a saddle and its ends in our DFT code, with the learned potential PET-MAD choosing the steps, 2 runs (143 atoms): 1,519 to 22,298 s each on 16 vCPUs (AMD EPYC, Intel Xeon).", "r²SCAN+rVV10 single point on a slab in our DFT code, with a search for lower electronic states, 2 runs (120 to 143 atoms): 395 to 430 s each on 16 vCPUs (AMD EPYC, Intel Xeon).", "optB88-vdW single point on a slab in our DFT code, with a search for lower electronic states, 2 runs (120 to 143 atoms): 85 to 122 s each on 16 vCPUs (AMD EPYC, Intel Xeon).", "RPBE single point on a slab in our DFT code, with a search for lower electronic states, 2 runs (120 to 143 atoms): 63 to 71 s each on 16 vCPUs (AMD EPYC, Intel Xeon).", "rev-vdW-DF2 force constants of an adsorbate by finite differences in our DFT code, 4 runs (143 atoms): 1,204 to 5,387 s each on 16 vCPUs (AMD EPYC, Intel Xeon)."]}